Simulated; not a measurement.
{"formula": "Bi(BF4)3", "space_group": "P6_3/m", "property": "point defect", "of": {"defect": "F vacancy", "site": ["F", "6h", 0.0245, 0.4738, 0.25]}, "method": {"name": "r²SCAN supercell at one k-point, searched from several starting structures in PBEsol, corrected for its size, and set against HSE06's band edges", "program": "VASP 6.6.1, with our DFT code for the band edges and the permittivity, and pydefect 0.10.1 for the correction", "known_error": "Seven anion vacancies' levels were 0.6 eV from measured ones on average; formation energies were 0.5 eV off for Schottky and Frenkel pairs, nearly all in halides, and a like calculation of neutral oxygen vacancies was 0.8 eV off."}, "notes": ["Charges from +1 to −3 were calculated, in a supercell of 96 atoms whose images lie 10.6 Å apart. There, at one mean-value k-point, away from Γ, VASP relaxed twelve defect structures with PBEsol, and then, with r²SCAN, the best at each charge that the defect held. A relaxation stops, often at its first step in the second functional, once it is predicted to gain under 4 meV more in the first or 8 meV in the second, and that gain is counted. One that runs out of steps may have up to 50 meV left. The size correction (after Kumagai and Oba) uses a static permittivity of 7.1 to 12.9 by axis. Of three sites it is on the one that is lowest at a charge of +1, by 0.02 and 0.04 eV in PBEsol. Its other charges were started only there, and on another site its levels may differ.", "Each charge's spin was chosen at a k-point that splits degenerate levels, and in PBEsol unless another came close there, so a higher one may be the true one. Only the nearest neighbours are listed, so longer bonds may be left out. In such a compound of Bi, HSE06's gap may be too wide as well as too narrow, and the levels' depths err with it. The edges' error also passes into the formation energies of charged states, and of those with a shallow or localised carrier.", "The remaining notes are on the crystal's structure and ground state.", "Without spin–orbit coupling, the gap in r²SCAN of a compound of Pb, Bi or Po can be far wider than the real one, as it is in PbTe and Bi₂Te₃.", "With spin–orbit coupling a gap in r²SCAN is usually too narrow, so it needn't be nearer the real one than the gap without."], "caution": "Some of these results are doubtful; see the notes after them.", "values": {"host_band_gap_eV": 7.96, "stable_charges": [1], "further_charges_may_be_stable": true, "transition_levels": [], "formation_energy_with_fermi_level_at_valence_band_top_eV": {"+1": -4.12}, "formation_energy_with_fermi_level_in_mid_gap_eV": -0.14, "growth_for_these_energies": {"favours_the_defect": "most", "chemical_potentials_from_elements_at_0_K_eV": {"F": -3.66}, "in_equilibrium_with": ["elemental Bi", "solid BF₃ from the Materials Project"]}, "opposite_growth": {"chemical_potentials_from_elements_at_0_K_eV": {"F": -1.09}, "in_equilibrium_with": ["F₂ gas at 1000 K and 1 bar"], "adds_to_formation_energy_eV": 2.57}}, "structure": {"cell": {"a": 8.947, "c": 5.754}, "sites": [["Bi", "2c", "1/3", "2/3", 0.25], ["B", "6h", 0.3836, 0.0923, 0.25], ["F", "6h", 0.0245, 0.4738, 0.25], ["F", "6h", 0.2123, 0.0115, 0.25], ["F", "12i", 0.2018, 0.7456, 0.5515]], "relaxed_in": "r²SCAN", "starting_structure": "a guess, made by putting other elements into another crystal's structure, and relaxing or resizing it with learned potentials"}, "ground_state": {"method": "r²SCAN", "program": "our DFT code", "energy_above_hull_meV_per_atom": 0, "magnetic_order": "none"}, "notes_on_the_results": {"notes": ["Aligned by the mean electrostatic potential, HSE06's valence-band top lies 0.99 eV below r²SCAN's, and its conduction-band bottom 0.28 eV above r²SCAN's, whose gap is 6.68 eV with the supercell's settings. These values leave out spin–orbit coupling, which narrows the ground state's gap by 1.62 eV. Unless it is said below, a deep level stays put while those edges move, so its depth changes by that edge's shift.", "At a charge of +1, its nearest B (at first 1.43 Å away) moves about 0.6 Å outwards. At a charge of −1, its nearest B (at first 1.43 Å away) moves about 0.2 Å inwards. At a charge of −2, with one unpaired electron and 87% of the atoms' spin on one Bi, one F atom nearby moves 1.1 Å, and then has 1 B at 1.38 Å, while 3 other F atoms move 0.5 to 0.8 Å. At a charge of −3, with two unpaired electrons and 88% of the atoms' spin on two Bi, one F atom nearby moves 1.2 Å, to lie between two empty sites, and then has 1 B at 1.38 Å, while 9 other F atoms move 0.6 to 1.1 Å.", "The following capture's numbers are only for information, and aren't settled, since the energy of one of its two charges isn't. At a charge of −1 the defect can capture a hole from the valence-band top, which frees 5.67 eV. The atoms then move, by 9.4 amu^½ Å in mass-weighted distance, and give 2.44 eV to phonons, so the emission peaks at 3.24 eV. Of that relaxation, 0.64 eV is the correction for the cell's size, mostly for the ions' polarisation beyond it. The motion and its forces are only those within the cell. By the forces that set off that motion, the phonons' mean energy is 74 meV, and so the Huang–Rhys factor is 33. That makes the band 1.00 eV wide at half its height in the cold, and 1.06 eV at 300 K. The two states' parabolas cross 1.1 eV up, which is the classical barrier to capture without light. Any error in HSE06's gap passes into these energies. This capture is at the level (0/−1), 5.67 eV above the valence-band top and 2.28 eV below the conduction-band bottom. That isn't among the levels above, since the state at a charge of 0 misses being stable by 0.20 eV where it comes nearest. In that state, with one unpaired electron and 83% of the atoms' spin on one Bi, its nearest B (at first 1.43 Å away) moves about 0.45 Å outwards.", "At a charge of −2 or −3 the defect has more electrons than its kind usually holds. The extra electrons may be trapped on the host's atoms beside it, and no run shows whether they would be lower if trapped far away.", "At a charge of −1, but for the move of the conduction-band bottom to HSE06's, electrons are bound hardly more deeply than in the perfect crystal, if at all, and may lie on the host. So that charge isn't counted. A charge more negative than −1 would be unusual for this defect, and isn't counted. Whether a charge more negative than +1 is stable isn't known, since that turns on an energy that this method can't give.", "These numbers aren't settled, and are only for information. With the Fermi level at the valence-band top, the formation energy came out at 1.96 eV at a charge of 0, 7.64 eV at −1, 14.65 eV at −2 and 22.18 eV at −3. Counted from the valence-band top, the runs put the level (+1/−1) at 5.88 eV, the level (−1/−2) at 7.02 eV and the level (−2/−3) at 7.53 eV.", "F₂ is taken as no richer than at 1000 K and 1 bar, and all else is at 0 K. With the Fermi level less than 4.12 eV above the valence-band top its energy is below zero, so it would form until it had pushed the Fermi level back."]}, "run_times": {"this_property": ["Our DFT code, HSE06 single point with band energies (32 atoms, 36 k-points, bands at 1 k-point): 1.9 min on 16 vCPUs (AMD EPYC).", "Our DFT code, r²SCAN single point with band energies (32 atoms, 80 k-points, bands at 4 k-points): 8 s on 16 vCPUs (AMD EPYC).", "Our DFT code, r²SCAN DFPT Γ-point phonons, permittivity and Born charges with their ground state (32 atoms, 36 k-points, further k-points of its own for the field's response): 67 s on 16 vCPUs (AMD EPYC).", "pydefect, finite-size charge corrections, 14 runs: 2 to 3 s each on 4 vCPUs, summing to 33 s.", "Its runs, timed or not, include those on the perfect crystal, and any on an element, but not those behind its hull of competing phases."]}}